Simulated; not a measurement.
{"fragment": "Ir(acac)3", "formula": "IrC15H21O6", "covered_by": "Al*, 18 in the cell, or 11.2 a nm²", "abbreviations": {"acac": "acetylacetonate, C5H7O2"}, "face": "Ir(111)", "about": "Part of a network of reactions for the thermal atomic layer deposition of Ir on itself. The slab was cut from the crystal at rev-vdW-DF2's lattice (a = 3.859 Å), and is 11.1 Å thick, with its lowest 67% of atoms held. In rev-vdW-DF2's tests of this slab with Cl, CO and an adatom, a finer k-mesh than the energies' moved an energy of adsorption by up to 0.02 eV (1.0%), a wider cell (where the site was the same) by 0.05 eV (2.3%), and more held layers by 0.06 eV (2.9%), where the percentages are of those energies' mean size.", "method": "Plane-wave PAW DFT in our DFT code. rev-vdW-DF2 made the structures and vibrations, from starts that learned potentials proposed, and r²SCAN+rVV10, optB88-vdW and RPBE are single points on those structures. optB88-vdW is close kin to rev-vdW-DF2, so their agreement shows little. RPBE has no dispersion, so it binds large fragments too weakly, to the slab and to each other. A star marks what is adsorbed. Energies are electronic, with no zero-point energy unless they say so. PET-MAD ran with D3 dispersion. The slab is Ir150, with its lowest 100 atoms held, in a cell of 1.61 nm² by 35 Å, with a dipole correction. Its k-mesh is 2×2 shifted for structures and 3×3 shifted for energies, which are extrapolated from a Gaussian smearing of 0.2 eV. Each energy had a search for lower electronic states. rev-vdW-DF2's also tested for a magnet, and the other methods have spin only where it found one. In a bond or a structure the slab's atoms are marked (s) and the layer's (l), and z is from the slab's highest atom under the layer alone. Atoms count as bonded within 1.22 times the sum of their covalent radii plus 0.1 Å, and hollows of different stacking aren't told apart. Wavenumbers are with the slab held still, so by the reduced mass the stretch of a bond to one of its atoms is too low, by up to about half where that atom is much the lighter. The layer is held still too, so the stretch of a heavy atom's bond to one of its light atoms can be several times too low. The layer serves as the surface. Its atoms stay near their places in the lowest arrangement found in which all touch the slab, and none of the slab's moves by over about 1.8 Å. Each energy is taken against that layer alone. Whatever the equation names is added to the whole layer. Whether such a layer would form, or last at a process's temperature, isn't tested here.", "the_layer_alone_in_rev-vdW-DF2": {"copies_by_their_bonds": {"Al to 3 Ir": 18}, "contacts_of_bonding_length_between_copies": {"Al–Al": 33}}, "known_errors": ["Against 9 binding energies of H, O and small molecules on Ru, Rh and Ir, derived from measurements, the mean absolute error was 0.33 eV (29% of the mean size) in rev-vdW-DF2, 0.49 (43%) in r²SCAN+rVV10, 0.33 (29%) in optB88-vdW and 0.29 (25%) in RPBE. In rev-vdW-DF2, all of them were too strong. RPBE's error is mostly that of NH₃ and two alkanes, which it binds too weakly or not at all. In rev-vdW-DF2, 7 differences between them of over 0.2 eV (0.61 on average) were 25% off, and 100% had the right sign. So rev-vdW-DF2 missed our pass mark (0.2 eV and 25%, with differences under 50% off and 85% right in sign). Trends between faces are barely tested. No measured case had a halogen, a precursor or a large ligand, or was on Mo or a compound.", "In all 26 whole reactions that were checked against tabulated enthalpies (of metal halides, carbonyls and RuO₄), all four methods put the way from the gaseous precursor to the film too far uphill, by a mean 1.6 to 1.9 eV a molecule (47% to 57% of the mean size). Their spread doesn't show this error, and how it's shared among the steps is unknown.", "That check is of clean faces. Among spectators only two values were checked, water's binding among O on Ru and CO's barrier to burning among O on Rh (with 0.44 of a layer, against the measured 0.5), and the mean absolute error was 0.18 eV (20% of the mean size) in rev-vdW-DF2, 0.33 (37%) in r²SCAN+rVV10, 0.18 (21%) in optB88-vdW and 0.27 (30%) in RPBE. These are too few for a pass.", "A lower arrangement may exist. A fragment that is no step's reactant has seldom had such a start.", "Of 161 random states and tops on covered faces, a search twice as long from another seed found one lower by over 0.1 eV for 29 (18%), by 1.12 eV at most, and only a higher one for 25. It found one for 1 of the 2 that had none.", "In 14 random cases with no spin in the narrower cells, VASP's r²SCAN+rVV10 gave the saddles' heights over their two ends within 0.008 eV of this program's on average (1.0% of their mean size), and 0.04 eV at worst."], "search": "The learned potential PET-MAD relaxed 112 starts, and then 96 changes to the lowest. The starts brought the free molecule down onto the layer, so a lower form may lie behind a barrier. Another learned potential relaxed the lowest again, with more starts. DFT relaxed 5 of the proposed structures. The given state is from one that was taken from the path of a step.", "reaction": "Ir(acac)3(g) → Ir(acac)3*", "its_energy_eV": {"covered": {"rev-vdW-DF2": -3.46, "r²SCAN+rVV10": -4.2, "optB88-vdW": -3.85, "RPBE": 0.47, "range": "4.67 eV, 156% of their mean size (0.74 eV without RPBE)", "signs": "differ, but only by RPBE's"}, "clean": {"rev-vdW-DF2": -2.22, "r²SCAN+rVV10": -3.06, "optB88-vdW": -2.22, "RPBE": 1.53}}, "rise_from_the_clean_face_eV": {"rev-vdW-DF2": -1.23, "r²SCAN+rVV10": -1.14, "optB88-vdW": -1.64, "RPBE": -1.06, "range": "0.58 eV, 46% of their mean size (0.50 eV without RPBE)", "signs": "agree"}, "in_rev-vdW-DF2": {"bonded": "C to 1 Al (×6); O to 1 Al (×3)", "bonded_on_the_clean_face": "C to 1 Ir (×4); O to 1 Ir (×2)", "bonds_to_the_slab_Å": {"C6–Al(l)": [2.13], "O7–Al(l)": [1.78], "C8–Al(l)": [2.27], "C22–Al(l)": [2.13], "C24–Al(l)": [2.16], "O29–Al(l)": [1.78], "C36–Al(l)": [2.28], "C38–Al(l)": [2.04], "O43–Al(l)": [1.81]}, "own_bonds_Å": {"C2–C6": 1.52, "Ir1–O7": 2.12, "C6–O7": 1.5, "C6–C8": 1.52, "C8–C10": 1.44, "C10–C11": 1.5, "Ir1–O15": 2.05, "C10–O15": 1.28, "C16–C20": 1.5, "Ir1–O21": 2.04, "C20–O21": 1.28, "C20–C22": 1.45, "C22–C24": 1.53, "C24–C25": 1.52, "Ir1–O29": 2.08, "C24–O29": 1.48, "C30–C34": 1.5, "Ir1–O35": 2.04, "C34–O35": 1.28, "C34–C36": 1.44, "C36–C38": 1.53, "C38–C39": 1.53, "Ir1–O43": 2.06, "C38–O43": 1.49}, "bader_charge_e": -4.71, "bader_charges_e": {"Ir1": 1.42, "C2": 0.02, "C6": -0.16, "O7": -1.25, "C8": -0.45, "C10": 0.74, "C11": 0.0, "O15": -1.06, "C16": 0.01, "C20": 0.76, "O21": -1.06, "C22": -0.52, "C24": -0.12, "C25": 0.02, "O29": -1.24, "C30": 0.01, "C34": 0.75, "O35": -1.05, "C36": -0.45, "C38": -0.16, "C39": 0.02, "O43": -1.24}, "work_function_eV": {"the_layer_alone": 4.57, "with_it": 3.53}, "structure_Å": "Ir1 0.00 0.00 4.53; C2 -2.07 3.10 4.92; H3 -3.08 2.74 4.66; H4 -2.15 4.17 5.16; H5 -1.72 2.56 5.81; C6 -1.12 2.92 3.73; O7 -1.05 1.46 3.42; C8 0.29 3.41 4.03; H9 0.30 4.50 4.22; C10 1.01 2.76 5.11; C11 2.12 3.51 5.79; H12 2.96 3.62 5.08; H13 2.46 2.97 6.67; H14 1.81 4.53 6.06; O15 0.80 1.58 5.56; C16 -4.13 -0.41 5.64; H17 -4.92 -0.34 4.88; H18 -4.43 -1.21 6.34; H19 -4.05 0.53 6.20; C20 -2.82 -0.76 5.01; O21 -1.81 -0.15 5.48; C22 -2.82 -1.77 3.96; H23 -3.73 -2.38 4.09; C24 -1.59 -2.66 3.79; C25 -1.31 -3.49 5.03; H26 -2.16 -4.17 5.19; H27 -1.17 -2.88 5.93; H28 -0.42 -4.13 4.89; O29 -0.46 -1.75 3.51; C30 2.06 -3.48 5.99; H31 3.01 -3.35 6.55; H32 2.19 -4.36 5.34; H33 1.25 -3.65 6.71; C34 1.81 -2.25 5.17; O35 0.93 -1.44 5.64; C36 2.61 -2.02 3.99; H37 3.56 -2.58 4.13; C38 2.95 -0.55 3.71; C39 3.66 0.11 4.89; H40 3.91 1.16 4.65; H41 4.60 -0.41 5.09; H42 3.04 0.10 5.80; O43 1.71 0.22 3.42; Al(l) -1.78 3.92 1.97; Al(l) -1.62 1.08 1.77; Al(l) 1.32 3.87 2.07; Al(l) -3.21 -1.31 1.92; Al(l) -1.64 -3.91 2.02; Al(l) -0.06 -1.53 1.79; Al(l) 2.40 -3.14 2.02; Al(l) 3.98 -0.52 1.94; Al(l) 1.47 0.97 1.79"}, "notes_on_the_results": {"doubts": ["Ir(acac)3* moves an atom of the slab or the layer by 1.42 Å, so it doesn't simply lie on the face as that was cut."]}, "run_times": ["a search for a fragment's layers with the learned potential PET-MAD (181 atoms): 2,520 s on 16 vCPUs (AMD EPYC).", "anneals by molecular dynamics, and relaxations with a learned potential, and not DFT (168 atoms): 87 s on one shared H100.", "relaxations with a learned potential, and not DFT, 2 runs (168 to 211 atoms): 2 to 69 s each on one shared H100.", "rev-vdW-DF2 relaxation of a slab in our DFT code, 10 runs (168 to 211 atoms): 169 to 4,071 s each on 16 vCPUs (AMD EPYC, Intel Xeon).", "a run of our DFT code that needed more memory, 2 runs (168 atoms): 335 to 350 s each on 16 vCPUs (AMD EPYC, Intel Xeon).", "rev-vdW-DF2 single point on a slab in our DFT code, with a search for lower electronic states, 2 runs (168 atoms): 1,069 to 1,373 s each on 32 vCPUs (AMD EPYC, Intel Xeon).", "a search for a fragment's poses with the learned potential PET-MAD (211 atoms): 4,244 s on 16 vCPUs (Intel Xeon).", "r²SCAN+rVV10 single point on a slab in our DFT code, with a search for lower electronic states (168 atoms): 1,029 s on 16 vCPUs (AMD EPYC).", "optB88-vdW single point on a slab in our DFT code, with a search for lower electronic states (168 atoms): 315 s on 16 vCPUs (AMD EPYC).", "RPBE single point on a slab in our DFT code, with a search for lower electronic states (168 atoms): 542 s on 16 vCPUs (Intel Xeon).", "rev-vdW-DF2 single point on a slab in our DFT code, with a search for lower electronic states (168 atoms): 211 s on 16 vCPUs (Intel Xeon).", "a run of our DFT code that needed more memory (211 atoms): 1,303 s on 32 vCPUs (AMD EPYC).", "rev-vdW-DF2 single point on a slab in our DFT code, with a search for lower electronic states (211 atoms): 786 s on 60 vCPUs (AMD EPYC).", "rev-vdW-DF2 force constants of an adsorbate by finite differences in our DFT code, 8 runs (211 atoms): 1,700 to 5,516 s each on 16 vCPUs (AMD EPYC, Intel Xeon).", "r²SCAN+rVV10 single point on a slab in our DFT code, with a search for lower electronic states (211 atoms): 548 s on 32 vCPUs (AMD EPYC).", "optB88-vdW single point on a slab in our DFT code, with a search for lower electronic states (211 atoms): 210 s on 32 vCPUs (AMD EPYC).", "RPBE single point on a slab in our DFT code, with a search for lower electronic states (211 atoms): 240 s on 32 vCPUs (AMD EPYC)."]}